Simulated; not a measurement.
{"film": "amorphous In–Ga–Zn oxide (In:Ga:Zn = 4:1:1)", "defect": "one N in place of an O", "series": "N atoms in place of O in amorphous In–Ga–Zn oxide (In:Ga:Zn = 4:1:1), from site to site", "method": "Plane-wave PAW DFT in our DFT code, at the one k-point (¼, ¼, ¼) and at the film's own fixed lattice. r²SCAN found the structures, with the middle of a smooth cutoff at 330 eV in the searches and then at 540 eV. HSE06, DD-PBE0 and HISS are single points at those structures, at 510 eV. DD-PBE0 has 1/ε∞ = 0.257 of exact exchange, by the film's calculated ε∞, and HISS is a double range-separated hybrid. An even number of electrons was relaxed without spin, and then tested for a lower magnetic state in r²SCAN, but not in the hybrids. \"HSE06, relaxed\" is no single point, but has each structure converged again in HSE06. At each charge DFT relaxed starting structures about the site. Where a first round of those gave a form of the wanted sort, with an even number of electrons, a learned potential proposed more. The lowest form of that sort was taken, which needn't be the lowest in the cell. Where hops were searched, it then settled, step by step, into any lower minimum that it reaches with its charge kept, either over less than 0.2 eV or, if that minimum is no hop away, by a way no higher than its lowest hop. The film wasn't annealed about it. At −1 it's the ion N³⁻ at the chosen O's site, or within 2.5 Å of it. At 0 that N has one hole, and at +1 it's bonded to a neighbouring O, wherever the two then lie. A lone N with two holes, or one that is bonded to several O, wasn't searched. A single hole counts as trapped if two atoms have at least 0.45 of its spin in r²SCAN, by Hirshfeld's moments. r²SCAN tends to spread a hole, and to distort the film too little about it. It may find none where a hybrid would, and the hybrids' single points may bind one too weakly. That, or a missed form, would make the correlation energy U too low. A formation energy has the Fermi level at the same method's conduction edge, counts N from ½N₂ and O from ½O₂ at rest, and has Kumagai and Oba's correction for a charge's images. A level (q/q′) is the Fermi level at which those charges' lowest forms tie. Unless they say otherwise, levels are counted from the same method's conduction edge in the perfect cell, with its atoms at rest, so a positive one is in the band. The valence edge is that cell's highest filled level, and a level under it means that the holes would rather be in the band. Two charges' forms may lie at different places, and what is calculated from both then includes the energy of that move. The edges are from a 2×2×2 mesh through Γ. Electrons that spread over more than a quarter of the atoms are the band's, and give no value. Atoms' charges and spins, lengths and harmonic wavenumbers are r²SCAN's, the last with all but the defect's own atoms held. A free energy adds the ideal gases, those atoms' modes and an O₂'s spin states, less the chosen O's three modes for each O of the film that those atoms include or replace, and no other change in the film's vibrations or edges. To see whether the glass itself had relaxed, each of r²SCAN's forms was undone and relaxed, which can miss a gain. A form one hop away wasn't, and may include one. It's the end of a hop that was recorded, and others may end lower. In, Ga and Zn count as bonded to O, F or N within 2.65, 2.35 and 2.5 Å, and to Cl within 0.35 more. Two anions are bonded within 2.1 Å, or 2.3 with Cl. A metal's count of O leaves out an added O₂. Its bond to O is broken or made if it passes that length by 0.15 Å on both sides. Coordinates are in Å from the middle of the defect's anions, or from the O that has most of a lone hole, as are a form's distances to the chosen site and to other forms. The film's change leaves out any atom that is added or taken out, with its bonds.", "film's_making": "The film is modelled by 7 cubic, periodic and stoichiometric cells of 174 atoms, with no surface and no hydrogen of their own. A learned potential cooled each from a melt, at 10 K/ps from 1,900 to 700 K, at no pressure. 1 more of this film's cells was dropped for beginning to crystallise. r²SCAN relaxed the cells to zero pressure, though a cube keeps a shear stress of about 1 GPa, and aged them: it put a vacancy (neutral, and +2) or a proton at each O, or a hydride beside each metal atom, relaxed, undid that and relaxed again, and kept any form that was over 0.04 eV lower with no O–O or metal–metal bond. A wider search can still find lower ones. A sputtered or ALD film isn't made so, and its structure may differ.", "known_errors": "At 30 sites of ten such defects in three compositions, r²SCAN's search was repeated with up to twice the starts and other random shakes. Of their 55 forms, 51 kept their energy within 0.05 eV. The other four differed by 0.3 to 0.5 eV (20 to 35% of r²SCAN's mean gap), two each way, so a search can miss a lower form. In cells four times as large, relaxed again in r²SCAN at the lower cutoff and with no new search, 55 formation energies moved by 0.13 eV, and 39 levels by 0.12 (root mean squares; both about 9% of that gap). Those of charged added O, of two holes and of two trapped electrons moved by up to 0.5. At the same structures, 16 r²SCAN levels differed in VASP by 0.04 eV, and 47 formation energies by 0.08 (root mean squares; 3 and 6% of that gap). From each method's conduction edge, 27 two-electron levels of added O, and of N, F or Cl in an O's place, lay on average 0.60 eV higher in r²SCAN than in the RPA with G₀W₀'s edge, and 0.42 higher in HSE06 (20 and 14% of G₀W₀'s gap). DD-PBE0's and HISS's differed from the RPA's by 2 and 4% of it (root mean squares).", "lab_check": "No energy or level of this defect in an amorphous film was compared with a measurement, so those and their trends with composition are unchecked. In crystals, the enthalpies of making Zn₃N₂, GaN and InN from their metals' oxides and N₂, with O₂ given off, were compared with measured ones, at 298 K and with r²SCAN's harmonic modes. HSE06's were 8% too low (0.39 eV for each N; a root mean square), which misses our bar of 0.2 eV, DD-PBE0's 8%, r²SCAN's 6% and HISS's 3%. HSE06's changes between metals were off by 22% of the measured changes, within our bar of 50%. In crystalline ZnO, the (0/−1) level's depth under the conduction edge was compared with a measured optical threshold. HSE06's was 45% too shallow (0.95 eV), which misses our bar of 0.3 eV, r²SCAN's 72%, DD-PBE0's 30% and HISS's 27%, though a threshold can overstate a level's depth. There HSE06 puts most of the neutral form's hole on N, as is observed. The level's change between oxides is unchecked. HSE06's gap of amorphous InGaZnO₄ is 21% under measured ones, and DD-PBE0's and HISS's are 8 to 9% over.", "cell": {"atoms": "In48 Ga12 Zn12 O102", "side_Å": 13.23, "film's_density_g/cm³": 6.37}, "site": "cell 2, site 136 (In4), an O that was chosen at random, apart from its cell's others", "that_O_in_the_perfect_film": {"its_metals_(and_how_many_O_each_has)": "In at 2.05 Å (6 O), In at 2.18 Å (6 O), In at 2.26 Å (6 O), In at 2.46 Å (6 O)", "Bader_charge_e": -1.28, "electron's_potential_energy_over_the_mean_at_O_eV": 0.35, "atoms_within_3.5_Å_of_it_xyz": "O 0.00 0.00 0.00; In -1.20 -1.21 -1.13; In 0.57 2.10 -0.14; In 2.21 -0.47 -0.10; In 0.33 -0.12 2.44; O 1.80 1.07 1.46; O 1.24 -1.80 1.42; O -1.26 2.31 0.81; O 2.06 1.16 -1.56; O 0.06 -0.69 -2.96; O -2.60 0.33 -1.63; O -0.11 -3.05 -1.17; In 0.45 1.30 -3.17; O -2.71 -1.96 0.89; In -2.91 1.88 -0.35"}, "cell's_gap_eV": {"r²SCAN": 1.15, "HSE06": 2.21, "DD-PBE0": 2.96, "HISS": 3.09, "HSE06, relaxed": 2.27}, "calculated_static_permittivity_in_the_correction": 14.0, "charges": [{"charge": "+1", "starting_structures": "33", "it_is": "N bonded to an O", "bonds": ["O–N at 1.549 Å"], "its_anions": [{"atom": "O", "its_metals_(and_how_many_O_each_has)": "In at 2.21 Å (6 O), In at 2.23 Å (5 O), In at 2.59 Å (5 O)", "Bader_charge_e": -0.94}, {"atom": "N", "its_metals_(and_how_many_O_each_has)": "In at 2.11 Å (4 O), In at 2.16 Å (5 O)", "Bader_charge_e": -0.85}], "from_the_chosen_site_Å": 1.28, "film's_change": {"furthest_move": "O by 0.74 Å", "move_over_0.5_Å": "2 O and 1 In", "bonds_made": "1 In–O and 2 Zn–O"}, "atoms_within_3.5_Å_xyz": "O 0.59 -0.49 0.12; N -0.59 0.49 -0.12; In -0.40 1.05 1.96; In 2.17 0.79 -0.74; In -1.71 -0.29 -1.73; O 1.22 2.09 0.87; In 0.18 -2.66 -0.12; O -0.58 -2.13 -1.97; In 0.03 2.99 -0.79; O 2.30 -0.79 -2.27; In 2.34 -1.33 2.01; O 1.16 0.11 3.20; O 1.49 2.14 -2.21; O 3.42 -0.46 0.38; O -1.21 -2.94 1.43", "its_own_atoms'_wavenumbers_cm⁻¹": [728, 657, 445, 321, 293, 222], "highest_filled_Kohn–Sham_level,_where_it's_over_the_valence_edge_and_lies_at_the_defect,_from_the_conduction_edge_eV": {"r²SCAN": -0.7, "HSE06": -1.57, "DD-PBE0": -2.32, "HISS": -2.4, "HSE06, relaxed": -1.48}, "formation_energy_eV": {"r²SCAN": 5.03, "HSE06": 5.17, "DD-PBE0": 5.53, "HISS": 5.94, "HSE06, relaxed": 5.2}, "of_which_the_images'_correction_in_r²SCAN_eV": 0.1, "to_add_for_a_free_energy_eV": {"against": "1 bar of N₂ and 0.2 bar of O₂"}}, {"charge": "0", "starting_structures": "7, of which 1 shared their charge with a band, or had no bond to hold it", "its_anions": [{"atom": "N", "its_metals_(and_how_many_O_each_has)": "In at 2.08 Å (5 O), In at 2.21 Å (5 O), In at 2.22 Å (5 O)", "Bader_charge_e": -1.11, "spin": 0.8}], "atoms_with_at_least_0.1_of_the_hole's_spin": [{"atom": "N", "its_metals_(and_how_many_O_each_has)": "In at 2.08 Å (5 O), In at 2.21 Å (5 O), In at 2.22 Å (5 O)", "Bader_charge_e": -1.11, "spin": 0.8, "is_the_defect's_own_atom": true}], "from_the_chosen_site_Å": 0.45, "film's_change": {"furthest_move": "In by 0.49 Å", "bonds_broken": "1 Ga–O", "bonds_made": "1 In–O"}, "atoms_within_3.5_Å_xyz": "N 0.00 0.00 0.00; In -0.90 -1.28 -1.37; In 0.63 -0.19 2.11; In 0.90 1.99 -0.40; O -0.94 2.35 0.51; O 1.72 -1.74 0.95; O 2.19 1.01 1.18; O -2.31 0.28 -1.90; In 3.00 -0.34 -0.32; In -2.56 1.83 -0.63; O 2.41 1.07 -1.83; O -2.44 -2.06 0.63; O 0.37 -0.72 -3.23; O 0.27 -3.10 -1.54", "formation_energy_eV": {"r²SCAN": 4.65, "HSE06": 4.65, "DD-PBE0": 4.66, "HISS": 4.71, "HSE06, relaxed": 4.66}}, {"charge": "−1", "starting_structures": "25", "it_is": "a nitride ion", "its_anions": [{"atom": "N", "its_metals_(and_how_many_O_each_has)": "In at 2.05 Å (4 O), In at 2.15 Å (5 O), In at 2.21 Å (5 O), In at 2.26 Å (5 O)", "Bader_charge_e": -1.49}], "from_the_chosen_site_Å": 0.1, "film's_change": {"furthest_move": "O by 0.41 Å", "bonds_broken": "1 Ga–O", "bonds_made": "1 In–O"}, "atoms_within_3.5_Å_xyz": "N 0.00 0.00 0.00; In -1.19 -1.17 -1.19; In 0.57 2.06 -0.19; In 2.15 -0.49 -0.19; In 0.26 -0.11 2.24; O 1.89 1.07 1.45; O 1.24 -1.90 1.40; O -1.26 2.39 0.77; O 2.11 1.16 -1.67; O 0.07 -0.68 -3.08; O -2.64 0.35 -1.73; O -0.10 -3.07 -1.33; In -2.84 1.88 -0.43; O -2.76 -1.94 0.80", "its_own_atoms'_wavenumbers_cm⁻¹": [711, 498, 407], "highest_filled_Kohn–Sham_level,_where_it's_over_the_valence_edge_and_lies_at_the_defect,_from_the_conduction_edge_eV": {"r²SCAN": -0.41, "HSE06": -1.21, "DD-PBE0": -1.95, "HISS": -1.91, "HSE06, relaxed": -1.31}, "formation_energy_eV": {"r²SCAN": 4.74, "HSE06": 4.47, "DD-PBE0": 4.15, "HISS": 4.27, "HSE06, relaxed": 4.43}, "of_which_the_images'_correction_in_r²SCAN_eV": 0.1, "to_add_for_a_free_energy_eV": {"against": "1 bar of N₂ and 0.2 bar of O₂", "100 °C": -0.05}}], "between_the_charges'_forms_in_r²SCAN_Å": {"+1 and 0": 1.4, "+1 and −1": 1.2, "0 and −1": 0.4}, "levels_from_the_conduction_edge_eV": {"(+1/−1)": {"r²SCAN": -0.15, "HSE06": -0.35, "DD-PBE0": -0.69, "HISS": -0.84, "HSE06, relaxed": -0.39}, "(+1/0)": {"r²SCAN": -0.38, "HSE06": -0.52, "DD-PBE0": -0.87, "HISS": -1.23, "HSE06, relaxed": -0.55}, "(0/−1)": {"r²SCAN": 0.09, "HSE06": -0.19, "DD-PBE0": -0.5, "HISS": -0.44, "HSE06, relaxed": -0.23}}, "those_levels_over_the_valence_edge_eV": {"(+1/−1)": {"r²SCAN": 1.01, "HSE06": 1.85, "DD-PBE0": 2.27, "HISS": 2.26, "HSE06, relaxed": 1.88}, "(+1/0)": {"r²SCAN": 0.77, "HSE06": 1.69, "DD-PBE0": 2.09, "HISS": 1.87, "HSE06, relaxed": 1.72}, "(0/−1)": {"r²SCAN": 1.24, "HSE06": 2.02, "DD-PBE0": 2.46, "HISS": 2.65, "HSE06, relaxed": 2.04}}, "correlation_energy_U,_the_second_electron's_level_less_the_first's_eV": {"r²SCAN": 0.47, "HSE06": 0.33, "DD-PBE0": 0.37, "HISS": 0.78, "HSE06, relaxed": 0.32}, "stablest_of_these_charges_at_the_conduction_edge,_before_any_hop": {"r²SCAN": "0", "HSE06": "−1", "DD-PBE0": "−1", "HISS": "−1", "HSE06, relaxed": "−1"}, "those_methods_agree_on_it": false, "formation_energy_of_this_site's_bare_vacancy,_before_any_settling_elsewhere,_by_charge_eV": {"+2": {"r²SCAN": 1.56, "HSE06": 1.89, "DD-PBE0": 2.57, "HISS": 3.05, "HSE06, relaxed": 1.96}, "0": {"r²SCAN": 3.57, "HSE06": 3.28, "DD-PBE0": 3.31, "HISS": 3.73, "HSE06, relaxed": 3.23}}, "energy_of_filling_it_from_½N₂,_with_electrons_at_the_conduction_edge_eV": {"from charge 0 to −1": {"r²SCAN": 1.17, "HSE06": 1.19, "DD-PBE0": 0.84, "HISS": 0.54, "HSE06, relaxed": 1.2}, "from charge +2 to −1": {"r²SCAN": 3.17, "HSE06": 2.58, "DD-PBE0": 1.58, "HISS": 1.22, "HSE06, relaxed": 2.47}}, "note_on_the_runs": "A run of rough relaxations has up to four, with the time of all and the steps of the longest.", "run_times": ["rough r²SCAN relaxations of a search, in our DFT code, 26 runs (174 atoms): 98 to 980 s each on 4 vCPUs (AMD EPYC, Intel Xeon).", "relaxations with a learned potential, and not DFT, 2 runs (174 atoms): 5 to 8 s each on one shared H100.", "r²SCAN relaxation and single point, in our DFT code, 6 runs (174 atoms): 224 to 814 s each on 8 vCPUs (AMD EPYC, Intel Xeon).", "single points in HSE06, DD-PBE0, HISS, with the search for lower states, in our DFT code, 3 runs (174 atoms): 47 to 155 s each on one H100.", "HSE06 relaxation and single point, in our DFT code, 3 runs (174 atoms): 26 to 51 s each on one H100.", "r²SCAN force constants by finite differences, in our DFT code, 3 runs (174 atoms): 291 to 925 s each on 8 vCPUs (AMD EPYC, Intel Xeon).", "the molecule N₂ in each method, with its modes, in our DFT code (2 atoms): 248 s on 8 vCPUs (Intel Xeon).", "the molecule O₂ in each method, in our DFT code (2 atoms): 58 s on one H200.", "rough r²SCAN relaxations of a search, in our DFT code (174 atoms): 57 s on 8 vCPUs (AMD EPYC).", "single points in HSE06, DD-PBE0, HISS, with the search for lower states, in our DFT code (174 atoms): 53 s on one H200.", "HSE06 relaxation and single point, in our DFT code (174 atoms): 22 s on one H200.", "single points in r²SCAN, HSE06, DD-PBE0, HISS, with the search for lower states, in our DFT code (174 atoms): 131 s on one H200.", "single points in HSE06, with the search for lower states, in our DFT code (174 atoms): 41 s on one H200."]}